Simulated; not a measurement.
{"material": "amorphous SiO₂/largely crystalline HfO₂ with an oxide layer of 75% La and 25% Ba", "family": "dipole layers between amorphous silica and largely crystalline hafnia", "design": {"dopant": "La", "codopant": "Ba", "share": 25}, "added_cations_1e14_per_cm2": {"Ba": 1.81, "La": 5.44}, "method": "Learned potentials made this structure. NEP89 quenched the two films, and PET-MAD relaxed them, and then, with every mass set to 25 u, melted the middle of the stack at 5000 K, held it at 3200 K for 4.5 ps, cooled it to 1400 K in 9 ps and then to 100 K, and relaxed it. r²SCAN at 500 eV (PAW, Γ point, dipole correction) then relaxed it for up to 12 steps, towards 0.12 eV/Å. Atoms tagged 0 stayed where the potentials put them, and those tagged 2 moved as one body. The undoped stacks' and crystalline oxides' values were calculated beforehand in the DFT code, with the same PAW files. A threshold shift is the vacuum step of a blank, which is the same stack with a layer of HfO₂, less this stack's.", "check_against_measurements": "This method missed its check: for six elements, differences between mean shifts were 0.32 V off, where 0.25 was allowed and predicting no change gives 0.44. That supports a large change's direction, and not its size. The other quantities are unchecked. No measured shift was compared for Ba.", "limits": "There is no silicon channel, gate metal or fixed charge, and the layer was put at the interface by hand. The potentials have no explicit long-range electrostatics. PET-MAD's energies favour large dipoles more than r²SCAN's do, so it probably exaggerates differences between layers. The slab's free faces can set its gap. The melt's height is fixed by an assumed volume for each oxide, which the added thickness mostly repeats.", "note": "This is one small glass. Its step scatters from glass to glass by 0.6 to 1.2 V, depending on the layer, so only the mean of many is a prediction. A state's shares are as the DFT code divides it among the atoms, and another division would give other shares.", "zero_of_the_shifts": "The blank only adds HfO₂ to HfO₂, which should shift nothing, yet its vacuum step lies 0.26 ± 0.05 V from that of the stack with no layer, for an unknown cause. So the zero of these shifts is unsure by about that much, and those from the blank were mostly more negative than the measured ones.", "threshold_shift_of_all_cells_V": {"mean": -0.888, "standard_error": 0.074, "cells": 128, "mean_from_the_stack_with_no_layer": -0.624}, "r2SCAN": {"vacuum_step_hafnia_less_silica_eV": -0.061, "slab_gap_eV": 4.018, "highest_filled_state_shares": {"O": 0.95, "Si": 0.0, "Hf": 0.03, "La": 0.02, "Ba": 0.0}, "lowest_empty_state_shares": {"O": 0.7, "Si": 0.24, "Hf": 0.0, "La": 0.05, "Ba": 0.0}, "threshold_shift_V": -0.713, "largest_force_left_eV_per_angstrom": 0.071, "dopants": {"Ba": {"effective_coordination_number": 5.71, "oxygen_bond_angstrom": 2.708, "share_of_its_oxygens_on_Si": 0.33, "share_of_its_oxygens_on_Hf": 0.58}, "La": {"effective_coordination_number": 5.31, "oxygen_bond_angstrom": 2.422, "share_of_its_oxygens_on_Si": 0.38, "share_of_its_oxygens_on_Hf": 0.54}}, "Si_O_Si_bridges": 44, "oxygens_on_one_Si": 8, "O_O_bonds": 0}, "structure_from_the_learned_potentials": {"cell_angstrom": [10.5, 10.5, 30.0], "elements": "O O O O O O Si O O O O Si O Si O O O O O O Si Si O O O Si O O Si Si O O Si O O O Si Si O O O Si O Si O Si O O O O O Si Si Si O O Si Si O Si O Si O Si O O O Si O O O Si O O O Hf O O O Hf Hf Hf O O O Hf Hf O O O O O O O O O O O Hf O O Hf O Hf O Hf O O Hf Hf O O Hf O O Hf Hf Hf O O O O O Hf Hf Hf O O O O O O Hf O O O Hf Hf O O Hf Hf O O O La O O O O Ba O La Ba O La O O La O La La O", "tags": "1000110101101101010001000110101111010011010010111001100011011011001000101211222212112122121222211111122121122121211221122221211112122112111222121111111111111111111", "positions_angstrom": [[1.92, 7.731, 12.814], [0.661, 9.747, 8.378], [6.392, 0.08, 6.114], [7.056, 6.276, 8.003], [9.298, 1.082, 12.138], [6.418, 4.811, 9.968], [3.548, 4.322, 8.625], [6.342, 3.464, 13.997], [1.014, 5.761, 5.756], [2.011, 8.729, 10.395], [6.411, 7.806, 13.553], [2.032, 4.522, 6.054], [5.13, 9.658, 12.157], [7.757, 9.019, 9.704], [0.21, 8.219, 6.26], [8.551, 2.305, 9.76], [8.786, 9.761, 7.103], [3.798, 5.34, 9.843], [6.623, 9.384, 8.528], [3.448, 2.837, 9.272], [7.683, 5.137, 8.934], [5.867, 8.18, 12.101], [4.848, 4.446, 7.656], [6.923, 8.059, 6.178], [3.56, 4.6, 5.403], [9.838, 6.718, 9.554], [4.829, 4.302, 12.033], [0.083, 6.417, 8.167], [1.666, 10.066, 9.578], [8.781, 2.547, 8.128], [8.912, 7.995, 9.214], [0.906, 9.49, 14.63], [5.815, 0.562, 12.737], [4.652, 1.713, 12.956], [0.452, 0.403, 6.0], [5.979, 9.478, 18.665], [10.4, 6.648, 6.557], [6.131, 1.59, 6.681], [0.295, 6.956, 14.72], [8.466, 8.565, 15.541], [1.228, 3.154, 5.605], [1.527, 8.005, 14.409], [7.602, 1.926, 7.24], [0.953, 1.858, 6.566], [0.323, 6.808, 10.838], [5.069, 4.354, 6.049], [8.803, 5.587, 10.016], [7.156, 8.44, 11.081], [8.207, 3.361, 12.202], [2.431, 1.623, 7.176], [10.278, 2.245, 7.621], [4.85, 3.324, 13.339], [8.153, 2.016, 11.331], [3.51, 1.493, 8.368], [5.62, 2.829, 5.729], [5.017, 1.381, 7.834], [9.914, 10.468, 11.158], [7.964, 3.653, 13.804], [8.871, 6.285, 6.07], [5.111, 5.347, 10.827], [0.794, 0.542, 10.543], [7.275, 6.494, 6.412], [8.62, 2.623, 14.867], [1.082, 8.062, 11.517], [2.263, 4.556, 7.666], [8.531, 4.134, 7.996], [8.721, 10.271, 10.079], [10.399, 9.663, 6.933], [6.222, 5.468, 5.657], [3.064, 0.186, 9.177], [6.584, 0.248, 14.12], [7.186, 9.444, 6.993], [7.766, 4.843, 17.119], [4.05, 10.289, 24.585], [4.118, 4.772, 17.401], [9.253, 8.234, 20.497], [9.287, 2.642, 22.584], [7.547, 7.849, 24.54], [7.552, 10.292, 24.588], [5.798, 3.89, 24.168], [5.628, 2.736, 20.536], [7.549, 1.232, 23.063], [7.546, 1.779, 20.849], [4.317, 0.199, 16.863], [4.048, 2.596, 24.535], [2.164, 8.076, 20.321], [4.053, 6.476, 23.062], [9.3, 0.112, 22.774], [1.127, 3.288, 15.636], [4.047, 5.04, 24.593], [0.5, 6.768, 20.928], [2.293, 2.636, 22.582], [0.553, 5.036, 24.597], [9.295, 7.89, 22.582], [5.802, 0.113, 22.77], [7.534, 6.797, 20.875], [0.628, 3.993, 20.985], [4.215, 6.772, 20.932], [0.512, 0.157, 18.915], [3.918, 9.171, 20.146], [9.227, 9.487, 18.754], [5.802, 9.141, 24.16], [5.796, 2.64, 22.58], [2.181, 2.7, 20.351], [7.548, 5.041, 24.597], [9.479, 2.76, 20.55], [0.404, 5.61, 17.3], [0.543, 2.594, 24.538], [9.297, 3.891, 24.172], [5.833, 8.147, 20.387], [5.801, 5.36, 22.778], [4.064, 1.413, 20.884], [7.55, 6.48, 23.068], [3.851, 3.901, 20.369], [2.377, 6.362, 19.148], [2.303, 9.138, 24.16], [0.554, 6.474, 23.065], [7.618, 0.286, 18.999], [9.296, 1.617, 18.888], [2.309, 7.885, 22.576], [7.542, 2.598, 24.54], [4.057, 7.847, 24.533], [9.301, 5.364, 22.785], [4.285, 5.504, 19.21], [4.049, 1.227, 23.06], [0.538, 5.355, 19.376], [0.195, 0.521, 16.902], [0.51, 9.306, 20.671], [9.123, 4.351, 19.409], [0.558, 7.844, 24.532], [5.788, 1.578, 18.896], [2.301, 5.358, 22.775], [9.3, 9.143, 24.165], [6.208, 4.357, 19.539], [1.388, 3.59, 18.701], [0.551, 10.285, 24.591], [7.622, 5.668, 18.851], [4.22, 0.231, 18.858], [6.758, 1.213, 11.539], [2.298, 0.11, 22.771], [0.549, 1.226, 23.065], [2.299, 3.89, 24.168], [7.529, 9.41, 20.65], [5.802, 7.889, 22.576], [7.506, 0.422, 16.93], [6.074, 9.312, 16.069], [5.854, 6.846, 18.779], [10.286, 9.058, 11.903], [0.531, 1.415, 20.834], [2.367, 1.116, 18.917], [2.404, 1.116, 15.38], [8.408, 5.147, 14.094], [2.406, 5.144, 15.894], [5.932, 3.07, 16.619], [2.724, 7.558, 15.371], [9.877, 3.429, 16.914], [5.161, 6.884, 11.385], [3.828, 3.639, 14.513], [10.39, 7.906, 16.977], [1.56, 8.917, 18.464], [8.699, 7.229, 13.615], [9.174, 0.31, 15.162], [9.331, 6.904, 18.919]]}, "structure_after_r2SCAN": {"cell_angstrom": [10.5, 10.5, 30.0], "elements": "O O O O O O Si O O O O Si O Si O O O O O O Si Si O O O Si O O Si Si O O Si O O O Si Si O O O Si O Si O Si O O O O O Si Si Si O O Si Si O Si O Si O Si O O O Si O O O Si O O O Hf O O O Hf Hf Hf O O O Hf Hf O O O O O O O O O O O Hf O O Hf O Hf O Hf O O Hf Hf O O Hf O O Hf Hf Hf O O O O O Hf Hf Hf O O O O O O Hf O O O Hf Hf O O Hf Hf O O O La O O O O Ba O La Ba O La O O La O La La O", "tags": "1000110101101101010001000110101111010011010010111001100011011011001000101211222212112122121222211111122121122121211221122221211112122112111222121111111111111111111", "positions_angstrom": [[2.015, 7.883, 12.735], [0.661, 9.747, 8.378], [6.392, 0.08, 6.114], [7.056, 6.276, 8.003], [9.248, 1.042, 12.111], [6.397, 4.86, 9.958], [3.548, 4.322, 8.625], [6.348, 3.559, 13.769], [1.014, 5.761, 5.756], [2.01, 8.681, 10.299], [6.18, 7.97, 13.549], [2.032, 4.522, 6.054], [5.047, 9.784, 11.991], [7.752, 9.018, 9.715], [0.21, 8.219, 6.26], [8.599, 2.269, 9.72], [8.786, 9.761, 7.103], [3.771, 5.415, 9.77], [6.623, 9.384, 8.528], [3.448, 2.837, 9.272], [7.683, 5.137, 8.934], [5.755, 8.295, 12.052], [4.848, 4.446, 7.656], [6.923, 8.059, 6.178], [3.56, 4.6, 5.403], [9.846, 6.687, 9.57], [4.715, 4.417, 11.948], [0.083, 6.417, 8.167], [1.671, 10.061, 9.573], [8.781, 2.547, 8.128], [8.892, 7.958, 9.258], [0.851, 9.851, 14.307], [5.754, 0.67, 12.58], [4.6, 1.827, 12.803], [0.452, 0.403, 6.0], [6.02, 9.978, 18.489], [10.4, 6.648, 6.557], [6.131, 1.59, 6.681], [0.181, 7.323, 14.461], [8.43, 8.933, 15.471], [1.228, 3.154, 5.605], [1.442, 8.344, 14.226], [7.602, 1.926, 7.24], [0.953, 1.858, 6.566], [0.385, 6.741, 10.81], [5.069, 4.354, 6.049], [8.815, 5.553, 10.01], [7.145, 8.515, 11.127], [8.266, 3.391, 12.041], [2.431, 1.623, 7.176], [10.278, 2.245, 7.621], [4.821, 3.421, 13.223], [8.149, 2.01, 11.263], [3.51, 1.493, 8.368], [5.62, 2.829, 5.729], [5.017, 1.381, 7.834], [9.911, 10.448, 11.129], [7.944, 3.875, 13.566], [8.871, 6.285, 6.07], [5.076, 5.447, 10.764], [0.806, 0.528, 10.556], [7.275, 6.494, 6.412], [8.636, 2.988, 14.722], [1.102, 8.035, 11.449], [2.263, 4.556, 7.666], [8.531, 4.134, 7.996], [8.735, 10.268, 10.028], [10.399, 9.663, 6.933], [6.222, 5.468, 5.657], [3.064, 0.186, 9.177], [6.582, 0.383, 13.924], [7.186, 9.444, 6.993], [7.797, 5.41, 16.832], [4.095, 10.824, 24.326], [4.192, 5.277, 17.141], [9.309, 8.733, 20.249], [9.331, 3.177, 22.324], [7.591, 8.383, 24.28], [7.597, 10.826, 24.328], [5.842, 4.424, 23.908], [5.666, 3.253, 20.274], [7.594, 1.766, 22.803], [7.592, 2.292, 20.58], [4.329, 0.556, 16.668], [4.093, 3.131, 24.275], [2.228, 8.571, 20.09], [4.097, 7.011, 22.802], [9.344, 0.647, 22.514], [1.106, 3.697, 15.397], [4.092, 5.574, 24.334], [0.547, 7.278, 20.678], [2.337, 3.17, 22.323], [0.597, 5.57, 24.338], [9.339, 8.424, 22.323], [5.846, 0.648, 22.511], [7.576, 7.304, 20.608], [0.67, 4.499, 20.714], [4.272, 7.276, 20.669], [0.566, 0.647, 18.714], [3.969, 9.686, 19.967], [9.281, 9.985, 18.548], [5.847, 9.676, 23.9], [5.84, 3.174, 22.32], [2.238, 3.21, 20.085], [7.592, 5.575, 24.338], [9.52, 3.269, 20.289], [0.449, 6.057, 17.046], [0.587, 3.128, 24.279], [9.341, 4.425, 23.913], [5.889, 8.649, 20.153], [5.846, 5.895, 22.518], [4.097, 1.941, 20.63], [7.594, 7.014, 22.808], [3.903, 4.413, 20.088], [2.422, 6.863, 18.901], [2.348, 9.673, 23.901], [0.598, 7.008, 22.806], [7.667, 0.785, 18.789], [9.354, 2.122, 18.623], [2.353, 8.42, 22.316], [7.587, 3.132, 24.281], [4.101, 8.381, 24.274], [9.346, 5.898, 22.526], [4.337, 6.019, 18.945], [4.094, 1.762, 22.801], [0.588, 5.856, 19.133], [0.234, 0.863, 16.678], [0.566, 9.816, 20.442], [9.149, 4.85, 19.143], [0.603, 8.379, 24.273], [5.808, 2.072, 18.648], [2.346, 5.892, 22.516], [9.345, 9.677, 23.906], [6.258, 4.868, 19.263], [1.471, 4.104, 18.435], [0.595, 10.82, 24.332], [7.669, 6.187, 18.583], [4.244, 0.711, 18.652], [6.714, 1.282, 11.377], [2.342, 0.644, 22.512], [0.593, 1.76, 22.805], [2.343, 4.424, 23.908], [7.586, 9.917, 20.433], [5.847, 8.423, 22.316], [7.514, 0.875, 16.742], [6.084, 9.626, 16.013], [5.902, 7.372, 18.495], [10.262, 8.995, 11.791], [0.577, 1.93, 20.574], [2.408, 1.634, 18.651], [2.375, 1.455, 15.226], [8.267, 5.413, 13.681], [2.426, 5.488, 15.688], [5.976, 3.549, 16.425], [2.495, 7.978, 15.371], [9.87, 3.917, 16.687], [5.12, 6.991, 11.284], [3.875, 3.764, 14.452], [10.527, 8.385, 16.779], [1.667, 9.433, 18.266], [8.538, 7.562, 13.584], [9.138, 0.668, 15.002], [9.405, 7.392, 18.675]]}, "run_times": ["melt and quench of 2 cells with the learned potential PET-MAD, 64 runs (163 atoms): 2,052 to 6,384 s each on 4 vCPUs (AMD EPYC, Intel Xeon).", "r²SCAN relaxation, 128 runs (163 atoms): 150 to 1,364 s each on 16 vCPUs (AMD EPYC, Intel Xeon).", "HSE06 single point, 4 runs (163 atoms): 572 to 714 s each on 16 vCPUs (AMD EPYC)."]}